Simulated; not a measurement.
{"formula": "SrSiN2", "space_group": "P2_1/c", "property": "point defect", "of": {"defect": "Al on Si's site"}, "method": {"name": "HSE06 supercell at one k-point, with the atoms held where r²SCAN left them after a search in PBEsol, and corrected for its size", "program": "VASP 6.6.1, with our DFT code for the band gap and the permittivities, and pydefect 0.10.1 for the correction", "known_error": "Only two deep acceptors' levels were checked, which were 0.06 and 0.13 eV deeper than measured; it binds localised holes less deeply than our study in r²SCAN, by up to 2 eV in the widest gaps."}, "notes": ["Charges from +1 to −1 were calculated, in a supercell of 64 atoms whose images lie 9.6 Å apart. There, at one mean-value k-point, away from Γ, VASP relaxed seven defect structures with PBEsol, and then, with r²SCAN, the best at each charge that the defect held. A relaxation stops, often at its first step in the second functional, once it is predicted to gain under 4 meV more in the first or 8 meV in the second, and that gain is counted. One that runs out of steps may have up to 50 meV left. The size correction (after Kumagai and Oba) uses a static permittivity of 13.7 to 16.0 by axis.", "Only the nearest neighbours are listed, so longer bonds may be left out.", "The remaining notes are on the crystal's structure and ground state.", "The gap in r²SCAN is typically 20 to 30% too narrow, by our tests."], "caution": "Some of these results are doubtful; see the notes after them.", "structure": {"cell": {"a": 5.995, "b": 7.273, "c": 5.509, "beta": 113.49}, "sites": [["Sr", "4e", 0.1617, 0.0707, 0.3241], ["Si", "4e", 0.3926, 0.6413, 0.4343], ["N", "4e", 0.2819, 0.7274, 0.1188], ["N", "4e", 0.2932, 0.0899, 0.9162]], "relaxed_in": "r²SCAN", "starting_structure": "a measured one from the Crystallography Open Database"}, "values": {"host_band_gap_eV": 4.08, "stable_charges": [0, -1], "further_charges_may_be_stable": true, "transition_levels": [{"charges": "0/-1", "above_valence_band_eV": 0.32, "below_conduction_band_eV": 3.76}]}, "ground_state": {"method": "r²SCAN", "program": "our DFT code", "energy_above_hull_meV_per_atom": 0, "magnetic_order": "none"}, "notes_on_the_results": {"notes": ["VASP then ran HSE06 on three of the defect's structures and on the perfect cell, with the atoms held. Those are the states that were stable in r²SCAN or might become so, and the hybrid hasn't tested any other charge. The valence-band top is the perfect cell's highest level, moved by r²SCAN's step from its k-point to the true top, and the gap of 4.1 eV is HSE06's by our DFT code.", "As the Fermi level rises through the gap, the defect's charge goes from 0 to −1. (0/−1) lies 0.32 eV above the valence-band top and 3.76 eV below the conduction-band bottom. No positive state was found to be stable in the gap (but no starting structure put a second hole into the first one's distortion).", "Counting from the valence-band top, the study from r²SCAN's energies, in the same gap, has (0/−1) at 0.59 eV. That study's energy at a charge of 0 isn't plain r²SCAN's, whose self-interaction tends to spread a carrier. The trapped hole's energy is taken from its orbital, as calculated in the same structure without that carrier.", "At a charge of −1, it has 4 N at 1.81 to 1.90 Å, where Si had 4 N at 1.71 to 1.77 Å. At a charge of 0, with one unpaired electron and 43% of the atoms' spin on one N, it has 4 N at 1.81 to 1.88 Å, where Si had 4 N at 1.71 to 1.77 Å.", "With self-interaction taken out, the study in r²SCAN traps a hole 0.59 eV from the valence-band top, at a charge of 0. Methods can differ by half an eV or more on such a carrier, even on one structure.", "HSE06 often makes so wide a gap too narrow, by a few tenths of an eV or, in the widest, by over 2 eV, so levels may lie further from one edge or both than is given, and one just inside the true gap may be missed."]}, "run_times": {"this_property": ["Our DFT code, r²SCAN single point (16 atoms, 48 k-points): 7 s on 4 vCPUs (AMD EPYC).", "Our DFT code, HSE06 single point with band energies (16 atoms, 24 k-points, bands at 3 k-points): 47 s on 16 vCPUs (AMD EPYC).", "Our DFT code, r²SCAN single point with band energies (16 atoms, 90 k-points, bands at 4 k-points): 13 s on 4 vCPUs (AMD EPYC).", "Our DFT code, r²SCAN DFPT Γ-point phonons, permittivity and Born charges with their ground state (16 atoms, 48 k-points, further k-points of its own for the field's response): 28 s on 16 vCPUs (AMD EPYC).", "pydefect, finite-size charge corrections, 14 runs: 2 to 4 s each on 4 vCPUs (AMD EPYC), summing to 32 s.", "Its runs, timed or not, include those on the perfect crystal, and the semilocal search for the defect's structures."]}}